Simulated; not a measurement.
{"series": "recombinative desorption, as the site's atoms change (reaction: F* + H* → HF(g); crystal: Ge; face: (001)-2×1; cover of the other sites: H; site: facing atoms of two dimer rows)", "what_changes": "the site's atoms", "about": "These values are gathered from the members' own records, and the series may have further members that aren't given here. A pair of members is compared in the methods that have both. The methods disagree on it if two put it in opposite orders, each by more than any stated margin, and it's otherwise too close to tell if one is within that margin. Signs are counted likewise. A percentage is null where the mean size is within the margin. Agreement between methods doesn't show that they're right.", "quantities": [{"quantity": "the barrier from the lowest earlier minimum on the surface to the saddle, in eV", "methods_and_checks": ["Plane-wave PAW DFT on slabs in the DFT code, with no zero-point terms. A learned potential proposed the structures, r²SCAN+rVV10 converged them, and any other method is a single point on those. This sort of step missed our check against measurements. Against 6 measured barriers to the desorption of H₂ from Si, Ge and diamond, and of HCl and HBr from Ge, with zero-point terms added and the lowest of our mechanisms for each, r²SCAN+rVV10 was off by 0.33 eV on average (15% of their mean size), and too high in 4. On the same structures the error was 0.34 eV (15%) in HSE06-D3(BJ), 0.43 eV (19%) in rev-vdW-DF2, 0.49 eV (21%) in RPBE. Of 8 differences over 0.3 eV between those cases, r²SCAN+rVV10 had the right sign in 8, and was off by 0.63 eV (39%) on average. Most of the references rest on desorption peaks with an assumed prefactor, and are uncertain by about 15%. The largest misses, on diamond, are each for one mechanism. RPBE has no dispersion term, so can put a state that dispersion binds, as it does a large adsorbed molecule, far too high. The methods' agreement is therefore also counted without it. A value “on a cluster” is a hybrid's on the slab, corrected to the named method on a cluster that is cut from it, and so isn't independent of that hybrid's."], "members": [{"member": "at facing atoms of two dimer rows (Ge–F and Ge–H)", "note": "Its own record lists a doubt.", "r²SCAN+rVV10": 2.2, "HSE06-D3(BJ)": 2.26, "rev-vdW-DF2": 1.78, "RPBE": 1.87, "ωB97M-V on a cluster": 2.47}, {"member": "at facing atoms of two dimer rows (Ge–F and Sn–H)", "note": "Its own record lists a doubt.", "r²SCAN+rVV10": 1.84, "HSE06-D3(BJ)": 1.92, "rev-vdW-DF2": 1.47, "RPBE": 1.58, "ωB97M-V on a cluster": 2.12}], "agreement": {"margin": 0.03, "all methods but RPBE and ωB97M-V on a cluster": {"on_each_member's_sign": {"agree": 2, "disagree": 0}, "on_each_pair's_order": {"agree": 1, "disagree": 0}}, "all methods": {"on_each_member's_sign": {"agree": 2, "disagree": 0}, "on_each_pair's_order": {"agree": 1, "disagree": 0}}, "HSE06-D3(BJ) against r²SCAN+rVV10": {"on_each_member's_sign": {"agree": 2, "disagree": 0}, "on_each_pair's_order": {"agree": 1, "disagree": 0}, "mean_difference": 0.07, "mean_absolute_difference_as_percent_of_the_mean_size": 3.5, "mean_absolute_difference_in_changes_between_members_as_percent_of_their_mean_size": 5.6}, "rev-vdW-DF2 against r²SCAN+rVV10": {"on_each_member's_sign": {"agree": 2, "disagree": 0}, "on_each_pair's_order": {"agree": 1, "disagree": 0}, "mean_difference": -0.395, "mean_absolute_difference_as_percent_of_the_mean_size": 19.6, "mean_absolute_difference_in_changes_between_members_as_percent_of_their_mean_size": 13.9}, "RPBE against r²SCAN+rVV10": {"on_each_member's_sign": {"agree": 2, "disagree": 0}, "on_each_pair's_order": {"agree": 1, "disagree": 0}, "mean_difference": -0.295, "mean_absolute_difference_as_percent_of_the_mean_size": 14.6, "mean_absolute_difference_in_changes_between_members_as_percent_of_their_mean_size": 19.4}, "ωB97M-V on a cluster against r²SCAN+rVV10": {"on_each_member's_sign": {"agree": 2, "disagree": 0}, "on_each_pair's_order": {"agree": 1, "disagree": 0}, "mean_difference": 0.275, "mean_absolute_difference_as_percent_of_the_mean_size": 13.6, "mean_absolute_difference_in_changes_between_members_as_percent_of_their_mean_size": 2.8}}}, {"quantity": "the largest rise on the whole way from the reactants to the products, any desorption included, in eV", "methods_and_checks": ["Plane-wave PAW DFT on slabs in the DFT code, with no zero-point terms. A learned potential proposed the structures, r²SCAN+rVV10 converged them, and any other method is a single point on those. This sort of step missed our check against measurements. Against 6 measured barriers to the desorption of H₂ from Si, Ge and diamond, and of HCl and HBr from Ge, with zero-point terms added and the lowest of our mechanisms for each, r²SCAN+rVV10 was off by 0.33 eV on average (15% of their mean size), and too high in 4. On the same structures the error was 0.34 eV (15%) in HSE06-D3(BJ), 0.43 eV (19%) in rev-vdW-DF2, 0.49 eV (21%) in RPBE. Of 8 differences over 0.3 eV between those cases, r²SCAN+rVV10 had the right sign in 8, and was off by 0.63 eV (39%) on average. Most of the references rest on desorption peaks with an assumed prefactor, and are uncertain by about 15%. The largest misses, on diamond, are each for one mechanism. RPBE has no dispersion term, so can put a state that dispersion binds, as it does a large adsorbed molecule, far too high. The methods' agreement is therefore also counted without it. A value “on a cluster” is a hybrid's on the slab, corrected to the named method on a cluster that is cut from it, and so isn't independent of that hybrid's."], "members": [{"member": "at facing atoms of two dimer rows (Ge–F and Ge–H)", "note": "Its own record lists a doubt.", "r²SCAN+rVV10": 2.2, "HSE06-D3(BJ)": 2.26, "rev-vdW-DF2": 1.86, "RPBE": 1.87, "ωB97M-V on a cluster": 2.47}, {"member": "at facing atoms of two dimer rows (Ge–F and Sn–H)", "note": "Its own record lists a doubt.", "r²SCAN+rVV10": 1.84, "HSE06-D3(BJ)": 1.92, "rev-vdW-DF2": 1.54, "RPBE": 1.58, "ωB97M-V on a cluster": 2.12}], "agreement": {"margin": 0.03, "all methods but RPBE and ωB97M-V on a cluster": {"on_each_member's_sign": {"agree": 2, "disagree": 0}, "on_each_pair's_order": {"agree": 1, "disagree": 0}}, "all methods": {"on_each_member's_sign": {"agree": 2, "disagree": 0}, "on_each_pair's_order": {"agree": 1, "disagree": 0}}, "HSE06-D3(BJ) against r²SCAN+rVV10": {"on_each_member's_sign": {"agree": 2, "disagree": 0}, "on_each_pair's_order": {"agree": 1, "disagree": 0}, "mean_difference": 0.07, "mean_absolute_difference_as_percent_of_the_mean_size": 3.5, "mean_absolute_difference_in_changes_between_members_as_percent_of_their_mean_size": 5.6}, "rev-vdW-DF2 against r²SCAN+rVV10": {"on_each_member's_sign": {"agree": 2, "disagree": 0}, "on_each_pair's_order": {"agree": 1, "disagree": 0}, "mean_difference": -0.32, "mean_absolute_difference_as_percent_of_the_mean_size": 15.8, "mean_absolute_difference_in_changes_between_members_as_percent_of_their_mean_size": 11.1}, "RPBE against r²SCAN+rVV10": {"on_each_member's_sign": {"agree": 2, "disagree": 0}, "on_each_pair's_order": {"agree": 1, "disagree": 0}, "mean_difference": -0.295, "mean_absolute_difference_as_percent_of_the_mean_size": 14.6, "mean_absolute_difference_in_changes_between_members_as_percent_of_their_mean_size": 19.4}, "ωB97M-V on a cluster against r²SCAN+rVV10": {"on_each_member's_sign": {"agree": 2, "disagree": 0}, "on_each_pair's_order": {"agree": 1, "disagree": 0}, "mean_difference": 0.275, "mean_absolute_difference_as_percent_of_the_mean_size": 13.6, "mean_absolute_difference_in_changes_between_members_as_percent_of_their_mean_size": 2.8}}}, {"quantity": "the reaction energy, in eV", "methods_and_checks": ["Plane-wave PAW DFT on slabs in the DFT code, with no zero-point terms. A learned potential proposed the structures, r²SCAN+rVV10 converged them, and any other method is a single point on those. This sort of step missed our check against measurements. Against 6 measured barriers to the desorption of H₂ from Si, Ge and diamond, and of HCl and HBr from Ge, with zero-point terms added and the lowest of our mechanisms for each, r²SCAN+rVV10 was off by 0.33 eV on average (15% of their mean size), and too high in 4. On the same structures the error was 0.34 eV (15%) in HSE06-D3(BJ), 0.43 eV (19%) in rev-vdW-DF2, 0.49 eV (21%) in RPBE. Of 8 differences over 0.3 eV between those cases, r²SCAN+rVV10 had the right sign in 8, and was off by 0.63 eV (39%) on average. Most of the references rest on desorption peaks with an assumed prefactor, and are uncertain by about 15%. The largest misses, on diamond, are each for one mechanism. RPBE has no dispersion term, so can put a state that dispersion binds, as it does a large adsorbed molecule, far too high. The methods' agreement is therefore also counted without it. A value “on a cluster” is a hybrid's on the slab, corrected to the named method on a cluster that is cut from it, and so isn't independent of that hybrid's."], "members": [{"member": "at facing atoms of two dimer rows (Ge–F and Ge–H)", "note": "Its own record lists a doubt.", "r²SCAN+rVV10": 2.08, "HSE06-D3(BJ)": 1.97, "rev-vdW-DF2": 1.86, "RPBE": 1.64}, {"member": "at facing atoms of two dimer rows (Ge–F and Sn–H)", "note": "Its own record lists a doubt.", "r²SCAN+rVV10": 1.74, "HSE06-D3(BJ)": 1.64, "rev-vdW-DF2": 1.54, "RPBE": 1.33}], "agreement": {"margin": 0.03, "all methods but RPBE": {"on_each_member's_sign": {"agree": 2, "disagree": 0}, "on_each_pair's_order": {"agree": 1, "disagree": 0}}, "all methods": {"on_each_member's_sign": {"agree": 2, "disagree": 0}, "on_each_pair's_order": {"agree": 1, "disagree": 0}}, "HSE06-D3(BJ) against r²SCAN+rVV10": {"on_each_member's_sign": {"agree": 2, "disagree": 0}, "on_each_pair's_order": {"agree": 1, "disagree": 0}, "mean_difference": -0.105, "mean_absolute_difference_as_percent_of_the_mean_size": 5.5, "mean_absolute_difference_in_changes_between_members_as_percent_of_their_mean_size": 2.9}, "rev-vdW-DF2 against r²SCAN+rVV10": {"on_each_member's_sign": {"agree": 2, "disagree": 0}, "on_each_pair's_order": {"agree": 1, "disagree": 0}, "mean_difference": -0.21, "mean_absolute_difference_as_percent_of_the_mean_size": 11.0, "mean_absolute_difference_in_changes_between_members_as_percent_of_their_mean_size": 5.9}, "RPBE against r²SCAN+rVV10": {"on_each_member's_sign": {"agree": 2, "disagree": 0}, "on_each_pair's_order": {"agree": 1, "disagree": 0}, "mean_difference": -0.425, "mean_absolute_difference_as_percent_of_the_mean_size": 22.3, "mean_absolute_difference_in_changes_between_members_as_percent_of_their_mean_size": 8.8}}}]}